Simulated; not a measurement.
{"formula": "Mn3Pd12Sn", "space_group": "P4/mmm", "property": "electric field gradients and quadrupole couplings", "method": {"name": "r²SCAN", "program": "our DFT code", "known_error": "In our tests on 74 crystals, none a known magnet or with a U, 83 quadrupole couplings lay typically 10% from the measured ones, but small ones can be far off, and in four salts with nearly degenerate d orbitals Fe's Mössbauer splittings were mostly 1.6 to 3 times too large."}, "notes": ["The gradients are for atoms at rest. Vzz is the tensor's principal value of largest size. A coupling is the size of eQVzz/h, for the isotope's tabulated quadrupole moment Q (Stone, IAEA, INDC(NDS)-0833, 2021). A site's number counts its element's sites in the structure's order.", "Spin–orbit coupling is left out, which can move the gradients at and beside Sn. In our tests it moved some heavy elements' by next to nothing, and Bi's in Bi₂Se₃ by over half.", "The gradients are those of the magnetic state, whose order, uneven filling of the orbitals or slight distortion can give a site a gradient or an asymmetry that the structure's symmetry forbids. Where it makes a site's atoms differ, the largest is given. An NQR line leaves out the hyperfine field of that order, which would split it.", "The remaining notes are on the crystal's structure and ground state.", "r²SCAN can give a metal moments that are too large, or that the real one lacks, and can choose the wrong order."], "caution": "Some of these results are doubtful; see the notes after them.", "values": {"sites": {"Mn1": {"Vzz_1e21_V_per_m2": -0.03}, "Mn2": {"Vzz_1e21_V_per_m2": 0.06, "asymmetry": 0.0, "Vzz_axis": "along c", "isotope": "55Mn", "quadrupole_coupling_size_MHz": 0.447, "highest_NQR_line_MHz": 0.134}, "Pd1": {"Vzz_1e21_V_per_m2": -1.13, "asymmetry": 0.0, "isotope": "105Pd", "quadrupole_coupling_size_MHz": 18.1, "highest_NQR_line_MHz": 5.42}, "Pd2": {"Vzz_1e21_V_per_m2": -6.75, "asymmetry": 0.0, "isotope": "105Pd", "quadrupole_coupling_size_MHz": 108, "highest_NQR_line_MHz": 32.3}, "Pd3": {"Vzz_1e21_V_per_m2": -2.26, "asymmetry": 0.0, "isotope": "105Pd", "quadrupole_coupling_size_MHz": 36.1, "highest_NQR_line_MHz": 10.8}, "Pd4": {"Vzz_1e21_V_per_m2": -2.06, "asymmetry": 0.05, "isotope": "105Pd", "quadrupole_coupling_size_MHz": 32.9, "highest_NQR_line_MHz": 9.87}, "Pd5": {"Vzz_1e21_V_per_m2": -4.76, "asymmetry": 0.12, "isotope": "105Pd", "quadrupole_coupling_size_MHz": 75.9, "highest_NQR_line_MHz": 22.7}, "Sn": {"Vzz_1e21_V_per_m2": -0.44, "asymmetry": 0.0}}}, "structure": {"cell": {"a": 3.933, "c": 15.67}, "sites": [["Mn", "1a", 0, 0, 0], ["Mn", "2g", 0, 0, 0.2467], ["Pd", "1c", 0.5, 0.5, 0], ["Pd", "1d", 0.5, 0.5, 0.5], ["Pd", "2h", 0.5, 0.5, 0.2466], ["Pd", "4i", 0, 0.5, 0.1231], ["Pd", "4i", 0, 0.5, 0.3705], ["Sn", "1b", 0, 0, 0.5]], "relaxed_in": "r²SCAN", "starting_structure": "a calculated one from the Alexandria database"}, "ground_state": {"method": "r²SCAN", "program": "our DFT code", "energy_above_hull_meV_per_atom": 10, "magnetic_order": "ferromagnetic"}, "notes_on_the_results": {"notes": ["At Mn1, a coarser mesh of k-points changes the gradient by 111%.", "By Löwdin's projections, Mn1's d orbitals hold 5.42 electrons, and dxy + dx²−y² − (dxz + dyz)/2 − dz² is 0.00, with z along the axis of Vzz; Mn2's d orbitals hold 5.42 electrons, and dxy + dx²−y² − (dxz + dyz)/2 − dz² is 0.00, with z along the axis of Vzz. These counts move charge from anions to cations, so they compare only between sites with like neighbours, and to about 0.03 electron. A positive imbalance makes Vzz more positive, but uneven p orbitals, which aren't counted, often outweigh it.", "The gradient at Pd1, Pd2, Pd3, Pd4 and Pd5 is what is left of large parts that cancel. In our repeats of gradients over 0.3 × 10²¹ V/m² that passed our other checks, our DFT code's and VASP's sizes differed by over a quarter at 3 of 36 sites of Pd and 12 of 55 of Pt.", "At Pd1, Pd2, Pd3, Pd4, Pd5 and Sn, a coarser mesh of k-points may change the gradient by up to a quarter, or by 0.04 × 10²¹ V/m² where it is small.", "At Mn1 the asymmetry comes out as 0.00, with Vzz along c, and 55Mn's coupling and highest NQR line as 0.275 and 0.083 MHz. Only Vzz is given as a value, and it shows only that the gradient is near zero, since in a metal so small a one may be mostly the k-mesh's noise."]}, "run_times": {"this_property": ["Our DFT code, r²SCAN single point with electric field gradients, 2 runs (16 atoms, spin-polarised): 57 s (392 k-points) and 82 s (768 k-points) on 16 vCPUs (AMD EPYC).", "Our DFT code, r²SCAN single point (16 atoms, 1,152 k-points, spin-polarised): 1.9 min on 16 vCPUs (AMD EPYC).", "Together these used 68 vCPU-minutes."]}}